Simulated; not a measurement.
{"formula": "YAgAu", "space_group": "P4/nmm", "property": "Bader charges", "method": {"name": "r²SCAN, with Bader's analysis of the density", "program": "our DFT code", "known_error": "In our tests on over 100 crystals, our DFT code's and VASP's mean charges of an element differed by 0.01 e in the median, and by about 0.3 e at most, in perchlorates, where our DFT code's match a calculation with all the electrons."}, "notes": ["A Bader charge is not an oxidation state: in a salt it's usually smaller, and in an alloy it also counts how the atoms share the space.", "Our own script averages the atoms' charges, and gives any maximum of the density on a bond between two like atoms of a non-metal or metalloid to those atoms.", "Electrons between the atoms, as in an electride, count as an atom's unless the density has a maximum there.", "The values leave out spin–orbit coupling."], "caution": "The crystal's structure or ground state is in some doubt; see the notes after the results.", "values": {"mean_charges_e": {"Y": 1.75, "Ag": -0.66, "Au": -1.1}, "mean_basin_volumes_Å3": {"Y": 14.9, "Ag": 23.2, "Au": 25.4}}, "structure": {"origin_choice": 2, "cell": {"a": 3.739, "c": 9.083}, "sites": [["Y", "2c", 0.25, 0.25, 0.2399], ["Ag", "2c", 0.25, 0.25, 0.5742], ["Au", "2c", 0.25, 0.25, 0.908]], "relaxed_in": "r²SCAN", "starting_structure": "a calculated one from the Open Quantum Materials Database"}, "ground_state": {"method": "r²SCAN", "program": "our DFT code", "energy_above_hull_meV_per_atom": 6, "magnetic_order": "none"}, "notes_on_the_results": {"notes": ["The remaining notes are on the crystal's structure and ground state.", "The crystal lies 6 meV per atom above another structure of this formula, one from OQMD in space group Cmcm."]}, "run_times": {"this_property": ["Our DFT code, r²SCAN single point with Bader charges (6 atoms, 726 k-points): 17 s on 4 vCPUs (Intel Xeon)."]}}